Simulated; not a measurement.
{"formula": "SrC2O2N2", "space_group": "R3c", "property": "second-order optical susceptibility", "method": {"name": "r²SCAN perturbation theory to third order, for the electrons at low frequency with the ions held", "program": "The DFT code, with our own scripts for the figures over directions", "known_error": "In our tests on 17 crystals with gaps over 1.5 eV in r²SCAN, a main entry was typically 15% from the one measured with infrared light and at worst 3 times it, in NaNO₂, and small entries were far rougher."}, "notes": ["The response has local fields but no excitons, and keeps r²SCAN's own gap, which is about 4.5 eV on its k-mesh, though a mesh can miss the band edges.", "d is half of χ⁽²⁾, in Voigt's notation with x along a and z along c. Symmetry, and Kleinman's at low frequency, gives the entries that aren't listed, and all change sign in the inverted crystal.", "A powder's d is Kurtz and Perry's root mean square over orientations, which ignores phase matching. The largest d is a size, without its sign.", "Miller's ratio is the powder's d over the cube of the mean linear susceptibility.", "The remaining notes are on the crystal's structure and ground state.", "The gap in r²SCAN is typically 20 to 30% too narrow, by our tests."], "structure": {"cell": {"a": 11.914, "c": 12.56}, "sites": [["Sr", "18b", 0.0049, 0.3573, 0], ["C", "18b", 0.1204, 0.022, 0.1416], ["C", "18b", 0.1263, 0.0423, 0.8811], ["O", "18b", 0.141, 0.4278, 0.8132], ["O", "18b", 0.1704, 0.4175, 0.5421], ["N", "18b", 0.023, 0.1247, 0.6405], ["N", "18b", 0.0442, 0.1306, 0.3827]], "relaxed_in": "r²SCAN", "starting_structure": "a measured one from the Crystallography Open Database"}, "values": {"powder_d_pm_per_V": 2.27, "largest_d_with_pump_and_harmonic_polarised_alike_pm_per_V": 3.29, "light_polarised_for_that_d": "at θ = 87° from z and φ = 30° from x", "d_pm_per_V": {"d22": -3.28, "d31": 0.16, "d33": 0.14}, "refractive_indices_for_light_polarised": {"across c": 1.827, "along c": 1.53}, "miller_ratio_pm_per_V": 0.281}, "ground_state": {"method": "r²SCAN", "program": "dft", "energy_above_hull_meV_per_atom": 0, "magnetic_order": "none"}, "run_times": {"this_property": ["r²SCAN DFPT Raman tensors and χ⁽²⁾ with their ground state (42 atoms, 2×2×2 k-mesh, 3×3×3 k-mesh for the density and further k-points of its own for the field's response): 90 s on 16 vCPUs (AMD EPYC)."]}}